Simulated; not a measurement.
{"material": "amorphous SiO₂/largely crystalline HfO₂ with an oxide layer of Ti, at 10.9×10¹⁴ cations/cm²", "family": "thinner and thicker dipole layers between amorphous silica and largely crystalline hafnia", "design": {"dopant": "Ti", "codopant": null, "share": 50, "cations": 12}, "added_cations_1e14_per_cm2": {"Ti": 10.88}, "method": "Learned potentials made this structure. NEP89 quenched the two films, and PET-MAD relaxed them, and then, with every mass set to 25 u, melted the middle of the stack at 5000 K, held it at 3200 K for 4.5 ps, cooled it to 1400 K in 9 ps and then to 100 K, and relaxed it. r²SCAN at 500 eV (PAW, Γ point, dipole correction) then relaxed it for up to 12 steps, towards 0.12 eV/Å. Atoms tagged 0 stayed where the potentials put them, and those tagged 2 moved as one body. The undoped stacks' and crystalline oxides' values were calculated beforehand in the DFT code, with the same PAW files. A threshold shift is the vacuum step of a blank, which is the same stack with a layer of HfO₂, less this stack's. The blank's layer has as many cations as this one. What HSE06 adds to the blank is taken from a blank with eight. No cell was tested for whether bonds still join the silica to the hafnia.", "check_against_measurements": "At this dose the method failed its check. With La, Al and Y, mean shifts from the blank were 0.37 V off, where predicting no shift gives 0.29, though the three came out in the measured order. From the stack with no layer, which wasn't the check's zero, they were 0.20 V off. The measured values were interpolated or scaled from other doses, and the other elements and quantities are unchecked at this one. Measured with Ti alone, in other stacks: about +0.25 V for 1 nm of its oxide (Maeng et al., Applied Physics Letters 96, 082905, 2010).", "limits": "There is no silicon channel, gate metal or fixed charge, and the layer was put at the interface by hand. The potentials have no explicit long-range electrostatics. PET-MAD's energies favour large dipoles more than r²SCAN's do, so it probably exaggerates differences between layers. The slab's free faces can set its gap. The melt's height is fixed by an assumed volume for each oxide, which the added thickness mostly repeats.", "note": "This is one small glass. Its step scatters from glass to glass by 0.6 to 1.2 V, depending on the layer, so only the mean of many is a prediction. A state's shares are as the DFT code divides it among the atoms, and another division would give other shares.", "zero_of_the_shifts": "The blank only adds HfO₂ to HfO₂, which should shift nothing, yet its vacuum step lies 0.41 ± 0.05 V from that of the stack with no layer, for an unknown cause. So the zero of these shifts is unsure by about that much, and those from the blank were mostly more negative than the measured ones. This layer's mean shift is negative from the blank and positive from the stack with no layer, so the calculation doesn't show which way it moves a threshold.", "threshold_shift_of_all_cells_V": {"mean": -0.198, "standard_error": 0.073, "cells": 126, "mean_from_the_stack_with_no_layer": 0.211}, "r2SCAN": {"vacuum_step_hafnia_less_silica_eV": 0.068, "slab_gap_eV": 2.136, "highest_filled_state_shares": {"O": 0.95, "Si": 0.0, "Hf": 0.05, "Ti": 0.0}, "lowest_empty_state_shares": {"O": 0.22, "Si": 0.02, "Hf": 0.0, "Ti": 0.77}, "threshold_shift_V": -2.859, "largest_force_left_eV_per_angstrom": 0.055, "dopants": {"Ti": {"effective_coordination_number": 4.06, "oxygen_bond_angstrom": 1.846, "share_of_its_oxygens_on_Si": 0.36, "share_of_its_oxygens_on_Hf": 0.55}}, "Si_O_Si_bridges": 41, "oxygens_on_one_Si": 14, "O_O_bonds": 0}, "structure_from_the_learned_potentials": {"cell_angstrom": [10.5, 10.5, 30.0], "elements": "O O O O O O Si O O O O Si O Si O O O O O O Si Si O O O Si O O Si Si O O Si O O O Si Si O O O Si O Si O Si O O O O O Si Si Si O O Si Si O Si O Si O Si O O O Si O O O Si O Hf Hf O O Hf O Hf Hf O O Hf O O Hf O O O O O Hf Hf Hf O O O O O O Hf O Hf O O O Hf O Hf O Hf Hf Hf O O Hf O O O O O O Hf O O O O O O O O Hf O O O Hf Hf O O Hf Hf O O O Ti O O Ti O Ti O O O O Ti O Ti Ti O Ti O Ti Ti O O O O O O Ti O O O O O Ti O Ti O", "tags": "011100101001001010101011100101000010110010110100011001110010010011011101122211221122222221111111222122221222111221111121211112221121122121222111111111111111111111111111111111111111", "positions_angstrom": [[5.513, 0.102, 5.495], [9.628, 0.681, 9.777], [7.425, 4.727, 10.845], [3.418, 5.798, 13.573], [1.048, 9.253, 6.259], [4.401, 6.578, 8.383], [4.33, 3.55, 9.606], [0.268, 1.223, 5.454], [7.933, 4.189, 13.447], [9.171, 1.807, 7.44], [7.974, 6.078, 5.326], [4.513, 1.862, 12.099], [6.774, 4.021, 6.304], [9.333, 6.546, 8.068], [0.654, 5.978, 16.5], [2.059, 8.61, 8.572], [1.191, 7.961, 11.014], [5.366, 3.629, 8.386], [9.088, 6.598, 9.722], [2.837, 3.448, 8.946], [5.09, 7.682, 9.312], [8.251, 4.642, 6.104], [4.354, 4.833, 10.646], [0.682, 6.433, 12.875], [3.764, 10.25, 15.598], [6.03, 10.327, 8.509], [4.247, 4.987, 6.341], [6.392, 10.46, 10.087], [10.263, 1.562, 8.593], [2.357, 8.714, 10.149], [8.074, 7.434, 7.513], [4.642, 2.486, 6.087], [9.298, 1.867, 5.82], [9.106, 3.44, 5.382], [0.387, 0.992, 12.088], [2.879, 0.58, 5.994], [6.748, 10.376, 11.685], [1.869, 0.312, 12.157], [4.71, 0.629, 7.969], [7.489, 8.835, 5.399], [2.031, 3.727, 11.458], [4.408, 0.924, 6.379], [3.091, 1.257, 12.566], [8.446, 4.017, 11.946], [7.22, 0.104, 7.456], [4.103, 5.87, 15.047], [5.75, 8.758, 8.272], [9.016, 5.047, 7.494], [2.831, 7.26, 6.438], [6.638, 10.198, 15.658], [2.261, 10.235, 10.692], [1.318, 0.357, 6.374], [1.547, 7.996, 7.165], [1.552, 3.822, 9.873], [8.716, 2.518, 11.486], [1.187, 5.418, 9.769], [7.268, 7.373, 6.08], [4.265, 6.544, 6.761], [6.662, 8.942, 12.456], [5.257, 3.793, 6.773], [1.049, 0.831, 7.911], [7.892, 8.097, 13.132], [5.643, 7.14, 6.119], [7.098, 10.354, 5.844], [4.592, 2.225, 10.516], [3.935, 8.241, 10.324], [0.276, 7.023, 7.448], [9.453, 1.108, 11.333], [2.309, 2.511, 17.22], [0.321, 2.912, 9.352], [8.124, 0.929, 5.182], [7.641, 6.308, 10.64], [9.287, 4.725, 21.187], [0.452, 1.888, 24.387], [0.453, 7.143, 24.385], [5.705, 3.041, 24.809], [0.412, 10.001, 19.212], [7.083, 1.107, 17.122], [9.207, 8.293, 24.81], [9.204, 9.728, 23.282], [0.398, 0.898, 20.712], [9.183, 9.961, 21.133], [2.198, 8.291, 24.812], [7.452, 7.144, 24.39], [7.452, 0.639, 22.801], [3.952, 0.639, 22.799], [2.203, 4.477, 23.289], [5.703, 8.292, 24.818], [9.203, 5.85, 24.759], [5.392, 2.414, 17.589], [2.056, 2.057, 21.184], [2.259, 4.863, 21.197], [9.26, 8.7, 19.48], [1.508, 4.437, 17.441], [2.181, 8.914, 19.422], [9.349, 7.215, 20.875], [7.456, 3.365, 22.994], [3.953, 5.89, 22.804], [0.456, 5.882, 22.806], [0.277, 4.742, 19.087], [0.454, 3.356, 22.996], [3.952, 7.141, 24.39], [5.7, 0.601, 24.756], [2.202, 9.726, 23.28], [3.785, 2.775, 19.469], [0.453, 8.606, 22.987], [2.206, 5.849, 24.76], [5.704, 4.482, 23.284], [3.242, 0.325, 19.17], [5.94, 8.718, 19.362], [9.4, 8.716, 13.184], [5.702, 9.729, 23.286], [9.207, 4.479, 23.288], [7.475, 6.125, 20.706], [5.897, 9.847, 21.042], [7.558, 4.667, 19.31], [9.22, 3.463, 19.593], [0.809, 8.2, 15.105], [2.201, 3.038, 24.817], [5.608, 4.673, 21.136], [3.953, 3.364, 22.999], [7.209, 2.683, 15.813], [0.508, 7.529, 18.948], [3.894, 6.025, 20.638], [8.141, 6.888, 12.052], [9.202, 0.598, 24.754], [3.954, 8.612, 23.001], [0.452, 0.632, 22.802], [5.646, 7.194, 20.781], [2.623, 5.804, 18.664], [7.452, 5.891, 22.806], [0.184, 2.07, 19.002], [7.4, 0.823, 20.687], [9.203, 3.04, 24.814], [5.701, 5.85, 24.758], [2.29, 7.393, 20.804], [7.453, 1.895, 24.383], [0.626, 6.057, 20.637], [7.452, 8.613, 22.999], [2.202, 0.596, 24.752], [3.952, 1.891, 24.385], [5.829, 3.436, 19.417], [5.342, 10.282, 17.825], [2.194, 10.047, 21.174], [4.561, 3.266, 12.923], [7.699, 7.268, 16.417], [9.847, 4.746, 11.614], [1.981, 8.798, 17.224], [3.504, 4.545, 12.234], [5.05, 5.364, 18.688], [0.473, 7.627, 16.97], [10.401, 3.373, 16.709], [5.655, 1.911, 20.799], [7.624, 10.061, 19.026], [9.15, 2.019, 21.022], [3.554, 1.26, 20.882], [4.021, 7.978, 18.843], [2.045, 9.711, 15.509], [5.239, 9.322, 16.25], [7.925, 5.51, 16.347], [4.038, 6.412, 17.669], [6.115, 7.806, 17.193], [0.225, 6.205, 11.096], [0.164, 1.675, 17.137], [5.748, 0.893, 12.441], [9.05, 0.935, 16.99], [9.182, 8.152, 17.143], [5.548, 5.133, 14.979], [7.574, 7.516, 19.211], [6.358, 7.059, 10.102], [0.602, 8.158, 13.306], [4.176, 7.362, 15.732], [1.052, 0.572, 15.848], [7.534, 2.194, 19.01], [8.315, 0.142, 11.901], [7.501, 7.608, 14.611], [7.175, 4.292, 15.139], [3.281, 5.138, 16.29], [3.735, 1.712, 17.992], [1.834, 9.655, 13.32]]}, "structure_after_r2SCAN": {"cell_angstrom": [10.5, 10.5, 30.0], "elements": "O O O O O O Si O O O O Si O Si O O O O O O Si Si O O O Si O O Si Si O O Si O O O Si Si O O O Si O Si O Si O O O O O Si Si Si O O Si Si O Si O Si O Si O O O Si O O O Si O Hf Hf O O Hf O Hf Hf O O Hf O O Hf O O O O O Hf Hf Hf O O O O O O Hf O Hf O O O Hf O Hf O Hf Hf Hf O O Hf O O O O O O Hf O O O O O O O O Hf O O O Hf Hf O O Hf Hf O O O Ti O O Ti O Ti O O O O Ti O Ti Ti O Ti O Ti Ti O O O O O O Ti O O O O O Ti O Ti O", "tags": "011100101001001010101011100101000010110010110100011001110010010011011101122211221122222221111111222122221222111221111121211112221121122121222111111111111111111111111111111111111111", "positions_angstrom": [[5.513, 0.102, 5.495], [9.655, 0.624, 9.749], [7.435, 4.713, 10.765], [3.539, 5.843, 13.472], [1.048, 9.253, 6.259], [4.401, 6.578, 8.383], [4.329, 3.537, 9.601], [0.268, 1.223, 5.454], [8.014, 4.12, 13.344], [9.171, 1.807, 7.44], [7.974, 6.078, 5.326], [4.52, 1.854, 12.082], [6.774, 4.021, 6.304], [9.333, 6.546, 8.068], [0.755, 5.959, 16.321], [2.059, 8.61, 8.572], [1.219, 7.96, 10.99], [5.366, 3.629, 8.386], [9.094, 6.607, 9.707], [2.837, 3.448, 8.946], [5.094, 7.681, 9.313], [8.251, 4.642, 6.104], [4.37, 4.823, 10.625], [0.765, 6.385, 12.815], [3.932, 10.12, 15.319], [6.03, 10.327, 8.509], [4.247, 4.987, 6.341], [6.42, 10.461, 10.078], [10.263, 1.562, 8.593], [2.373, 8.732, 10.138], [8.074, 7.434, 7.513], [4.642, 2.486, 6.087], [9.298, 1.867, 5.82], [9.106, 3.44, 5.382], [0.394, 1.015, 12.048], [2.879, 0.58, 5.994], [6.764, 10.367, 11.681], [1.874, 0.335, 12.094], [4.71, 0.629, 7.969], [7.489, 8.835, 5.399], [2.021, 3.736, 11.432], [4.408, 0.924, 6.379], [3.078, 1.289, 12.517], [8.475, 3.988, 11.834], [7.22, 0.104, 7.456], [4.247, 5.823, 14.941], [5.75, 8.758, 8.272], [9.016, 5.047, 7.494], [2.831, 7.26, 6.438], [6.802, 10.184, 15.487], [2.261, 10.268, 10.623], [1.318, 0.357, 6.374], [1.547, 7.996, 7.165], [1.547, 3.829, 9.856], [8.719, 2.51, 11.303], [1.214, 5.425, 9.702], [7.268, 7.373, 6.08], [4.265, 6.544, 6.761], [6.714, 8.915, 12.412], [5.257, 3.793, 6.773], [1.049, 0.831, 7.911], [7.958, 8.078, 13.076], [5.643, 7.14, 6.119], [7.098, 10.354, 5.844], [4.612, 2.212, 10.496], [3.946, 8.254, 10.323], [0.276, 7.023, 7.448], [9.46, 1.095, 11.292], [2.432, 2.526, 17.068], [0.317, 2.912, 9.336], [8.124, 0.929, 5.182], [7.65, 6.296, 10.612], [9.433, 4.696, 21.014], [0.608, 1.85, 24.219], [0.609, 7.104, 24.217], [5.861, 3.003, 24.64], [0.572, 9.967, 19.063], [7.228, 1.043, 17.007], [9.362, 8.254, 24.642], [9.36, 9.69, 23.113], [0.546, 0.876, 20.55], [9.328, 9.939, 20.959], [2.354, 8.252, 24.643], [7.608, 7.106, 24.222], [7.608, 0.6, 22.632], [4.108, 0.6, 22.63], [2.359, 4.439, 23.12], [5.859, 8.254, 24.65], [9.359, 5.812, 24.59], [5.535, 2.357, 17.45], [2.209, 2.03, 21.021], [2.409, 4.831, 21.02], [9.416, 8.67, 19.334], [1.605, 4.421, 17.27], [2.347, 8.894, 19.274], [9.508, 7.19, 20.717], [7.612, 3.326, 22.826], [4.109, 5.852, 22.635], [0.612, 5.843, 22.638], [0.4, 4.72, 18.915], [0.61, 3.317, 22.828], [4.108, 7.102, 24.222], [5.856, 0.562, 24.587], [2.358, 9.687, 23.112], [3.918, 2.81, 19.324], [0.609, 8.567, 22.819], [2.362, 5.81, 24.592], [5.86, 4.443, 23.116], [3.408, 0.318, 19.002], [6.092, 8.676, 19.2], [9.473, 8.684, 13.036], [5.858, 9.691, 23.118], [9.362, 4.441, 23.119], [7.632, 6.088, 20.548], [6.056, 9.814, 20.868], [7.7, 4.642, 19.144], [9.359, 3.436, 19.432], [0.924, 8.195, 14.987], [2.357, 2.999, 24.648], [5.768, 4.64, 20.971], [4.109, 3.325, 22.831], [7.36, 2.651, 15.721], [0.67, 7.503, 18.8], [4.048, 5.99, 20.504], [8.145, 6.83, 12.034], [9.358, 0.56, 24.586], [4.11, 8.574, 22.833], [0.608, 0.593, 22.634], [5.8, 7.16, 20.609], [2.711, 5.803, 18.478], [7.608, 5.853, 22.638], [0.328, 2.041, 18.829], [7.554, 0.792, 20.526], [9.359, 3.002, 24.645], [5.857, 5.812, 24.59], [2.449, 7.362, 20.638], [7.609, 1.856, 24.215], [0.784, 6.02, 20.479], [7.608, 8.574, 22.831], [2.357, 0.557, 24.584], [4.108, 1.852, 24.216], [5.982, 3.412, 19.259], [5.49, 10.216, 17.637], [2.368, 10.024, 21.003], [4.57, 3.262, 12.892], [7.864, 7.217, 16.355], [9.869, 4.732, 11.518], [2.135, 8.792, 17.072], [3.513, 4.542, 12.205], [5.157, 5.318, 18.541], [0.626, 7.595, 16.859], [10.508, 3.342, 16.531], [5.801, 1.876, 20.62], [7.768, 10.034, 18.846], [9.306, 1.994, 20.86], [3.708, 1.232, 20.733], [4.168, 7.943, 18.685], [2.19, 9.687, 15.371], [5.414, 9.282, 16.067], [8.077, 5.453, 16.256], [4.143, 6.378, 17.536], [6.291, 7.792, 17.056], [0.269, 6.191, 11.063], [0.292, 1.651, 16.965], [5.728, 0.853, 12.426], [9.198, 0.876, 16.826], [9.346, 8.142, 17.02], [5.675, 5.07, 14.858], [7.734, 7.479, 19.05], [6.366, 7.053, 10.084], [0.677, 8.138, 13.214], [4.336, 7.298, 15.634], [1.249, 0.59, 15.681], [7.69, 2.163, 18.852], [8.317, 0.18, 11.926], [7.62, 7.586, 14.556], [7.316, 4.252, 15.058], [3.386, 5.083, 16.131], [3.849, 1.755, 17.872], [1.89, 9.636, 13.196]]}, "run_times": ["melt and quench of 2 cells with the learned potential PET-MAD, 64 runs (180 atoms): 2,387 to 5,662 s each on 4 vCPUs (AMD EPYC, Intel Xeon).", "r²SCAN relaxation, 128 runs (180 atoms): 97 to 650 s each on 16 vCPUs (AMD EPYC, Intel Xeon).", "HSE06 single point, 4 runs (180 atoms): 464 to 600 s each on 16 vCPUs (AMD EPYC)."]}